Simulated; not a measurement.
{"formula": "TiMnNi2Ir2Al2", "space_group": "P-4m2", "property": "orbital make-up of the electronic states", "method": {"name": "r²SCAN, with Löwdin's projections of the states", "program": "our DFT code", "known_error": "In our tests on 61 crystals, our DFT code and VASP agreed within 0.05 eV on a centre and 1 point on a share nine times in ten, but another choice of orbitals often changes a share by 10 to 60% of itself, and typically moves a centre by 0.1 eV, or by 0.3 for an early metal's d and 0.7 for a metal's p."}, "notes": ["Our DFT code projects the states on free atoms' orbitals, made orthogonal by Löwdin's method, and our own script averages over energy, so counts and shares are approximate.", "A shell's centre is the mean energy of the middle 80% of its filled states, over all its element's atoms, and its marks are the means around their 10% and 90% points. Its count includes its share of the bonds, so a formally empty shell has one too.", "Energies are from the Fermi level, and states are counted down to −12 eV, or −17 for Ti 3d and Al 3p. A shell may have gaps between its marks, so its centre is a mean and needn't be a level. Weight in a distant band can pull a mark far out, and the centre too.", "Densities of states are of both spins, and are converged to about 5%, except beside narrow peaks and in dips. Those at the Fermi level are averaged over about 0.1 eV, so beside a steep edge they take in its tail.", "The rest of the states lies in shells that aren't named, such as most elements' outer s, or in no orbital, as between the atoms. Most metals' empty p shells aren't projected on, so their neighbours' counts and shares take in part of that weight.", "These states are calculated without spin–orbit coupling, which would split Ir 5d.", "The remaining notes are on the crystal's structure and ground state.", "r²SCAN can give a metal moments that are too large, or that the real one lacks, and can choose the wrong order."], "caution": "The crystal's structure or ground state is in some doubt; see the notes after the results.", "values": {"filled_shells": {"Ti 3d": {"electrons_per_atom": 2.9, "centre_eV": -3.16, "lower_mark_eV": -5.8, "upper_mark_eV": -0.8}, "Mn 3d": {"electrons_per_atom": 5.6, "centre_eV": -3.14, "lower_mark_eV": -5.3, "upper_mark_eV": -1.3}, "Ni 3d": {"electrons_per_atom": 8.8, "centre_eV": -2.48, "lower_mark_eV": -4.2, "upper_mark_eV": -1.4}, "Ir 5d": {"electrons_per_atom": 8.1, "centre_eV": -3.75, "lower_mark_eV": -5.6, "upper_mark_eV": -1.7}, "Al 3p": {"electrons_per_atom": 2.5, "centre_eV": -4.3, "lower_mark_eV": -7.1, "upper_mark_eV": -1.2}}, "states_at_the_fermi_level_per_eV_per_atom": 0.39, "mean_states_per_eV_per_atom_in_ranges_from_the_fermi_level": {"−1.5 to 0 eV": 0.47, "−0.3 to 0 eV": 0.36, "0 to 0.3 eV": 0.51, "0 to 1.5 eV": 0.63}, "shares_at_the_fermi_level_percent": {"Ni 3d": 28, "Ti 3d": 18, "Ir 5d": 17, "Al 3p": 16, "Mn 3d": 9, "the rest": 12}, "states_at_the_fermi_level_per_eV_per_atom_of_its_element": {"Ti 3d": 0.56, "Mn 3d": 0.28, "Ni 3d": 0.43, "Ir 5d": 0.27, "Al 3p": 0.26}}, "structure": {"cell": {"a": 4.075, "c": 6.388}, "sites": [["Ti", "1a", 0, 0, 0], ["Mn", "1c", 0.5, 0.5, 0.5], ["Ni", "2g", 0, 0.5, 0.2576], ["Ir", "2g", 0, 0.5, 0.7557], ["Al", "1b", 0.5, 0.5, 0], ["Al", "1d", 0, 0, 0.5]], "relaxed_in": "r²SCAN", "starting_structure": "a calculated one from the Open Quantum Materials Database"}, "ground_state": {"method": "r²SCAN", "program": "our DFT code", "energy_above_hull_meV_per_atom": 33, "magnetic_order": "ferromagnetic", "kind_of_order_is_decided_in_this_method": false}, "notes_on_the_results": {"notes": ["Within 1.5 eV of the Fermi level the density of states, per eV and atom and averaged over about 0.1 eV, is highest (1.21) at −1.45 eV. Within 1.5 eV of the Fermi level it is lowest (0.19) at −0.90 eV.", "The remaining notes are on the crystal's structure and ground state.", "The magnetic order is undecided, since the lowest states are too close to rank with confidence."]}, "run_times": {"this_property": ["Our DFT code, r²SCAN single point with density of states (8 atoms, 486 k-points, 2,816-point k-mesh for the density of states, spin-polarised): 55 s on 16 vCPUs (AMD EPYC)."]}}